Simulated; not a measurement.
{"property": "XPS core-level shifts at a defect", "host": "4H-SiC", "formula": "SiC", "space_group": "P6_3mc", "defect": "Ti on a site of Si next to an interstitial C", "symbol": "Ti_Si–C_i(0)", "charge": 0, "series": ["Core-level shifts of Ti in 4H-SiC", "Core-level shifts of the host's atoms around a guest on a site of Si next to an interstitial C in 4H-SiC"], "method": "Every value is calculated by DFT, and not measured, in the plane-wave PAW program VASP 6.6.1. The cell has 160 sites, on a lattice from r²SCAN in our DFT code, with one mean-value k-point, a cutoff of 410 eV and the PAW files C, Si_GW and Ti_sv. The start is the lowest state of this charge in an earlier search of many sites, shapes and spins, in r²SCAN and HSE06. Its relaxation is in the meta-GGA r²SCAN, as a closed shell. That state's bonds, charges and core levels are used to choose at most three atoms, within 5.5 Å of the defect. On that structure, r²SCAN, the screened hybrid HSE06 and the GGA PBEsol give each one's binding energy as the difference of two total energies (ΔSCF), without and with a whole core hole. Its electron leaves the cell, the valence electrons relax, and the atoms and the other core electrons are held. The hole has no spin, and there is no spin–orbit coupling. Such an energy holds a constant of the PAW file, so only its shift is given, from a reference in the same supercell. Our own code aligns each cell with the perfect one by its far atoms' core levels, and takes out the potential of a charged defect's images, as Kumagai and Oba's point charges (Phys. Rev. B 89, 195205) in the crystal's calculated static permittivity. Bader charges are from critic2, with the smooth valence density summed in the whole density's basins, so they can differ from all-electron ones. The warm-ups start from neutral atoms' density, which in a charged cell draws a harmless warning from VASP's mixer (BRMIX).", "definitions": "A positive shift is to a higher binding energy. It's that between two peaks of one sample, with one Fermi level, in the limit of few defects. A defect that moves the Fermi level also moves all the peaks together, which isn't counted. A charged defect's own potential is counted, with no screening by free carriers or by a nearby defect of the other sign. The initial-state part is from the Kohn–Sham core level in the ground state, and the screening part is the rest, which is negative where the electrons screen the hole better than at the reference. The final state is the one that an SCF with a closed shell reached, and there are no satellites, widths or intensities. Few atoms lie beside a dilute defect, so a shift doesn't show that its peak could be seen. A small v is a vacancy.", "lab_check": "This method missed its lab check, whose mark was a mean miss of 25%. On 36 shifts of a host's atom with one or two known bonds changed, r²SCAN's mean miss was 0.63 eV, or 56% of the measured shifts' mean size (59% in HSE06 and 52% in PBEsol). Of the 34 that were measured at 0.3 eV or more, it gave 33 the right sign and 1 almost no shift, but it gave the smaller shift of Si–H in silicon the wrong sign. All are lines of O, C, Si, Ge or As, so no metal's line was checked, and none was measured at a lone defect in a bulk crystal. They are of the same bond at a surface, at an interface or in a film, where its strain, screening and charge differ. Our shift was too large in 13 of the 14 where our defect was charged (mostly O–H), and too small in 15 of the 22 where it was neutral. On 6 shifts between two forms of a guest, mostly in heavily doped or implanted samples, r²SCAN's mean miss was 2.55 eV (89%), with every sign right. Most of that miss is from two shifts in SiO₂ between forms of opposite charge, which it made about 2.5 times too large.", "known_error": "In our tests in r²SCAN, a cell about twice as large moved 35 shifts at 16 charged defects by a mean 0.02 eV (1.5% of their mean size) and at most 0.08, and 12 shifts at 6 neutral ones by a mean 0.04 eV (6%) and at most 0.15, at a deep defect in silicon. A cutoff of 600 eV with harder PAW files for the light elements moved 20 shifts by a mean 0.01 eV (0.7%). Like atoms' core levels in the perfect cells differ by up to 0.04 eV, and mostly by under 0.01, so a shift of under 0.1 eV means little. Searching 61 defects again, with three times the random moves, found a lower state at 7 of their 183 stable charges (4%).", "lines": [{"line": "Ti 2p", "atom": "Ti2", "which": "the defect's own Ti", "neighbours_in_r²SCAN": "6 C at 2.01 to 2.80 Å", "Bader_charge_in_r²SCAN_e": 1.71, "against": "the line of Ti_Si(0) in the same crystal", "shift_eV": {"r²SCAN": -0.93, "HSE06": -0.98, "PBEsol": -0.84}, "agreement_between_methods": "The three methods agree on the sign. They span 0.14 eV, or 15% of their mean size.", "parts_in_r²SCAN_eV": {"initial_state": -0.88, "screening": -0.05}, "alignment_and_images_included_in_r²SCAN_eV": 0.04, "reference_sites_in_r²SCAN": [{"neighbours": "4 C at 2.00 to 2.02 Å", "Bader_charge_e": 1.77}]}, {"line": "C 1s", "atom": "C1", "which": "part of the defect itself, on no site of C's own or sharing one", "neighbours_in_r²SCAN": "1 C at 1.34 Å, 1 Si at 1.73 Å and 1 Ti at 2.01 Å", "Bader_charge_in_r²SCAN_e": -1.21, "against": "the mean line of C's sites in the perfect crystal", "note": "With the hole the far atoms feel only part of the charge that they do of a hole in the perfect crystal (54% in r²SCAN, 58% in HSE06 and 54% in PBEsol). So some charge may have fallen towards that hole, or another final state may lie close by, and this shift is less sure.", "shift_eV": {"r²SCAN": 0.41, "HSE06": 0.69, "PBEsol": 0.28}, "agreement_between_methods": "The three methods agree on the sign. They span 0.41 eV, or 89% of their mean size.", "parts_in_r²SCAN_eV": {"initial_state": 0.8, "screening": -0.39}, "alignment_and_images_included_in_r²SCAN_eV": 0.06, "reference_sites_in_r²SCAN": [{"share": 0.5, "neighbours": "4 Si at 1.88 to 1.90 Å", "Bader_charge_e": -2.73, "shift_from_the_mean_eV": -0.03}, {"share": 0.5, "neighbours": "4 Si at 1.89 Å", "Bader_charge_e": -2.73, "shift_from_the_mean_eV": 0.03}]}, {"line": "C 1s", "atom": "C7", "which": "of the C at and around the defect, the one with the largest initial-state shift, which is on or near a site of its own, 2.1 Å from the nearest part of the defect", "neighbours_in_r²SCAN": "3 Si at 1.83 Å and 1 Ti at 2.06 Å", "Bader_charge_in_r²SCAN_e": -2.59, "against": "the line of C on the same kind of site in the perfect crystal", "shift_eV": {"r²SCAN": -1.04, "HSE06": -1.04, "PBEsol": -0.97}, "shift_from_the_mean_line_of_all_its_sites_eV": {"r²SCAN": -1.07, "HSE06": -1.06, "PBEsol": -1.0}, "agreement_between_methods": "The three methods agree on the sign. They span 0.07 eV, or 7% of their mean size.", "parts_in_r²SCAN_eV": {"initial_state": -0.94, "screening": -0.1}, "alignment_and_images_included_in_r²SCAN_eV": 0.06, "reference_sites_in_r²SCAN": [{"is_this_atom's": true, "share": 0.5, "neighbours": "4 Si at 1.88 to 1.90 Å", "Bader_charge_e": -2.73, "shift_from_the_mean_eV": -0.03}, {"share": 0.5, "neighbours": "4 Si at 1.89 Å", "Bader_charge_e": -2.73, "shift_from_the_mean_eV": 0.03}]}], "structure_in_r²SCAN": {"shape": "One Ti lies on a 4-fold site of Si, with 6 C at 2.01 to 2.80 Å. One C lies 0.87 Å from a 4-fold site of C, with 1 C at 1.34 Å, 1 Si at 1.73 Å and 1 Ti at 2.01 Å. Those two atoms are 2.01 Å apart. Of the host's other atoms, these have drawn apart: Si–C from 1.89 to 2.84 Å. The site of Si that holds Ti is of kind 1 of 2, which has 4 C at 1.88 to 1.89 Å in the perfect crystal. The site of C that holds C and C is of kind 2 of 2, which has 4 Si at 1.89 Å in the perfect crystal.", "largest_force_eV_per_Å": 0.03, "triplet_above_the_closed_shell_at_this_structure_and_k_point_eV": 0.92, "nearest_and_most_shifted_atoms": {"columns": "atom, x, y and z (Å from the defect's middle), Bader charge (e), and initial-state shift (eV; C 1s, Si 2p and Ti 2p) from its own site in the perfect crystal, or for one of the defect's own atoms from its reference", "rows": ["C1 0.351 0.202 0.918 -1.21 +0.80", "Ti2 -0.351 -0.201 -0.918 +1.71 -0.88", "C3 -0.801 -0.464 1.090 -1.33 -0.03", "Si4 1.535 0.884 1.980 +2.75 -0.37", "C5 1.357 -1.190 -1.321 -2.53 -0.57", "C6 -0.354 1.773 -1.321 -2.54 -0.58", "C7 -2.094 -1.207 -1.357 -2.59 -0.94", "C8 1.264 2.589 1.263 -2.71 +0.03", "C9 2.878 -0.199 1.264 -2.71 +0.03", "Si10 -0.432 -2.100 1.893 +2.74 +0.23", "Si11 -2.034 0.673 1.892 +2.74 +0.24", "C12 -0.354 -0.203 -3.715 -2.71 +0.37", "Si13 2.762 -0.204 -0.632 +2.76 -0.03", "Si14 1.203 2.494 -0.633 +2.76 -0.03", "Si15 -0.354 1.631 -3.170 +2.73 -0.05", "Si16 1.235 -1.120 -3.170 +2.73 -0.03", "Si17 -1.957 -1.127 -3.177 +2.74 -0.25", "Si18 -0.336 -0.196 4.365 +2.73 +0.25"]}, "references": {"Ti_Si(0)": "One Ti lies on a 4-fold site of Si, with 4 C at 2.00 to 2.02 Å. The site of Si that holds Ti is of kind 1 of 2, which has 4 C at 1.88 to 1.89 Å in the perfect crystal."}, "primitive_cell_Å": ["3.0779 0.0000 0.0000", "-1.5390 2.6655 0.0000", "0.0000 0.0000 10.0772"], "supercell_matrix": [[0, 4, 0], [2, -1, -1], [-5, -2, 0]], "nearest_image_Å": 12.3}, "run_times": ["r²SCAN relaxation in VASP, with core levels and a triplet's single point, 2 runs (160 to 161 atoms): 411 to 445 s each on 16 vCPUs (AMD EPYC, Intel Xeon).", "r²SCAN relaxation of the perfect cell in VASP, with core levels and Bader charges (160 atoms): 369 s on 16 vCPUs (AMD EPYC).", "r²SCAN single point in VASP, and its Bader charges in critic2, 3 runs (160 to 161 atoms): 218 to 319 s each on 16 vCPUs (AMD EPYC, Intel Xeon).", "r²SCAN single points without a core hole and with each, in VASP, from a semilocal warm-up, 3 runs (160 to 161 atoms): 727 to 752 s each on 16 vCPUs (AMD EPYC, Intel Xeon).", "HSE06 single point without a core hole, in VASP, from a semilocal warm-up, 3 runs (160 to 161 atoms): 448 to 651 s each on 16 vCPUs (AMD EPYC).", "HSE06 single point with a core hole, in VASP, from a semilocal warm-up, 6 runs (160 to 161 atoms): 563 to 1,377 s each on 16 vCPUs (AMD EPYC, Intel Xeon).", "PBEsol single points without a core hole and with each, in VASP, from a semilocal warm-up, 3 runs (160 to 161 atoms): 249 to 630 s each on 16 vCPUs (AMD EPYC, Intel Xeon).", "PBEsol single point without a core hole, in VASP, from a semilocal warm-up (160 atoms): 72 s on 16 vCPUs (AMD EPYC)."]}